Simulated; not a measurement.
{"reaction": "ZrCl3(OEt) → ZrCl2(OEt) + Cl", "what": "Loss of Cl from trichloro(ethoxo)zirconium as a radical, in the gas", "ligands": {"OEt": "ethoxo"}, "about": "Each species is calculated as one uncharged molecule in vacuum, in its lowest form found, whatever its form in a real solid, liquid or vapour. Molecules are chosen to fill series, and some have never been made.", "series": ["Loss of Cl from MCl3(OEt) as a radical, in the gas", "Loss of X from Zr(OEt)X3 as a radical, in the gas", "Loss of Cl from ZrCl3Z as a radical, in the gas"], "method": {"program": "The DFT code, in Gaussian basis sets, with all electrons and scalar relativity (X2C).", "structures": "Shapes, conformers and spins were searched with the learned potential OrbMol-v2. The lowest few of each spin were then relaxed in PBE0-D3(BJ), which also gave the harmonic vibrations. That used x2c-TZVPPall on C and H, and the energies' basis on other atoms.", "energies": "Single points on those structures, each with a search for lower electronic states, in x2c-TZVPPall (quadruple zeta from K on) with added diffuse functions, and with no counterpoise correction. Open shells are unrestricted, and so is a singlet where that lowers it. Each species has the spin that is lowest in ωB97M-V, which is the main method. ωB97M(2) is a double hybrid. Its second-order term can fail badly for a partly filled d shell, above all in the first row.", "CCSD(T)": "On restricted Hartree–Fock orbitals, in x2c-TZVPPall, plus MP2's change on going to x2c-QZVPPall with added diffuse functions. Hf to Hg instead have cc-pwCVTZ-PP and cc-pwCVQZ-PP, with core potentials. The valence is correlated, with any shells just under it, and the rest is frozen. It isn't extrapolated to a complete basis.", "thermal_terms": "An ideal gas at 1 bar, of rigid rotors with PBE0-D3(BJ)'s unscaled harmonic vibrations. The entropy of modes under about 100 cm⁻¹ is damped by Grimme's formula. Only one conformer counts, so entropies and free energies of floppy molecules are rough. All the methods share these terms, and the spin–orbit shift.", "charges_and_bond_orders": "Intrinsic charges and spin populations come from the DFT code's own form of intrinsic atomic orbitals, and bond orders are Wiberg–Mayer indices in similar orbitals.", "spin_orbit_coupling": "Its shift is that of self-consistent two-component PBE0, in a triple-zeta basis with spin–orbit core potentials on heavy atoms. A light degenerate radical has its first-order lowering instead, and a free F, Cl or Br atom has its hydride's shift plus that lowering (an atom's from the DFT code's built-in PBE atom)."}, "check_against_measurements": "This reaction counts as unchecked, as the check had too few cases like it. On 30 measured transition metals' bond enthalpies (nearly all to F, Cl or methyl, and none of them to Zr or Hf), ωB97M-V is off by a mean of 18 kJ/mol (4.8%), and passes the marks that were set beforehand.", "check_of_the_search": "Of 139 random reactions that were searched again, with 2.5 times the effort and other random starts, 0 of 263 species and 2 of 32 saddles came out over 4 kJ/mol lower. The largest fall in a barrier was 41 kJ/mol (13%). The reaction enthalpies moved by a mean of 0.1 kJ/mol (0.04%). That leaves out 1 whose repeat hadn't ended.", "products_less_reactants": {"enthalpy_at_298_K_kJ_per_mol": {"ωB97M-V": 485.5, "PBE0-D3(BJ)": 483.2, "r²SCAN-D4": 489.5, "ωB97M(2)": 484.1, "CCSD(T)": 480.4}, "agreement": "The 5 values agree on its sign. They span 9 kJ/mol, or 2% of ωB97M-V's.", "its_parts_kJ_per_mol": {"ωB97M-V electronic energy": 491.6, "spin–orbit shift": -3.7, "PBE0-D3(BJ) zero-point energy": -4.5, "heating to 298 K": 2.1}, "PBE0-D3(BJ)_entropy_at_298_K_J_per_mol_K": 149, "ωB97M-V_Gibbs_energy_at_1_bar_kJ_per_mol": {"298 K": 441, "500 K": 410, "700 K": 380}, "D3(BJ)_dispersion's_part_of_PBE0's_value_kJ_per_mol": 8.2}, "the_broken_bond_in_PBE0-D3(BJ)": {"ligand": "Cl", "distances_Å": {"Zr–Cl": 2.344}, "bond_order": 0.98, "relaxed_force_constant_N_per_m": 229, "ligand's_intrinsic_charge_e": -0.38, "ligand's_Bader_charge_e": -0.64, "electronic_energy_to_part_the_unrelaxed_fragments_kJ_per_mol": 514, "their_relaxation_afterwards_kJ_per_mol": {"the rest": -25, "the ligand": 0}}, "ceilings_on_the_rate": {"method": "A rough ceiling, as no path was searched: the equilibrium constant, times the rate at which the two products would rejoin if every collision of hard spheres 5 Å across did so, and at most kT/h. A barrier to rejoining, a change of spin or the need to line up makes the real rate lower, perhaps by powers of ten. It's the forward rate alone, in the high-pressure limit, so a small molecule at a reactor's pressure can be far slower, and a surface far faster. The rates aren't checked against measurements, and an error of 10 kJ/mol changes one 8-fold at 300 °C. The methods share their entropies, whose error can be tenfold too, and isn't in the spread.", "200 °C": {"log10_of_the_rate_per_s": {"ωB97M-V": -35.9, "PBE0-D3(BJ)": -35.7, "r²SCAN-D4": -36.4, "ωB97M(2)": -35.8, "CCSD(T)": -35.3}, "spread_across_methods_in_powers_of_ten": 1.0, "in_ωB97M-V": {"set_by": "the products' parting", "ΔH_kJ_per_mol": 485, "log10_of_the_prefactor_of_exp(−ΔH/RT)_per_s": 17.7}}, "300 °C": {"log10_of_the_rate_per_s": {"ωB97M-V": -26.6, "PBE0-D3(BJ)": -26.4, "r²SCAN-D4": -26.9, "ωB97M(2)": -26.4, "CCSD(T)": -26.1}, "spread_across_methods_in_powers_of_ten": 0.8, "in_ωB97M-V": {"set_by": "the products' parting", "ΔH_kJ_per_mol": 485, "log10_of_the_prefactor_of_exp(−ΔH/RT)_per_s": 17.7}}, "400 °C": {"log10_of_the_rate_per_s": {"ωB97M-V": -20.0, "PBE0-D3(BJ)": -19.8, "r²SCAN-D4": -20.3, "ωB97M(2)": -19.9, "CCSD(T)": -19.6}, "spread_across_methods_in_powers_of_ten": 0.7, "in_ωB97M-V": {"set_by": "the products' parting", "ΔH_kJ_per_mol": 485, "log10_of_the_prefactor_of_exp(−ΔH/RT)_per_s": 17.6}}}, "species": [{"species": "ZrCl3(OEt)", "name": "trichloro(ethoxo)zirconium", "formula": "C2H5Cl3OZr", "spin": "singlet", "starts_relaxed": {"by the learned potential": 24, "by DFT, until clearly higher": 2}, "in_PBE0-D3(BJ)": {"bonds_to_the_centre": [{"ligand": "Cl", "count": 3, "distances_Å": {"Zr–Cl": 2.344}, "bond_order": 0.98, "relaxed_force_constant_N_per_m": 229, "ligand's_intrinsic_charge_e": -0.38}, {"ligand": "OEt", "count": 1, "distances_Å": {"Zr–O": 1.861}, "bond_order": 1.18, "relaxed_force_constant_N_per_m": 468, "ligand's_intrinsic_charge_e": -0.23}], "angles_degrees": {"Cl–Zr–Cl": [111], "Cl–Zr–O": [108]}, "centre's_charge_e": {"intrinsic": 1.36, "Bader": 2.45}, "dipole_moment_D": 3.71, "highest_filled_level_eV": -9.05, "orbital_gap_eV": 7.25, "zero_point_energy_kJ_per_mol": 194.1, "entropy_at_298_K_J_per_mol_K": 446, "strongest_harmonic_infrared_bands_[cm⁻¹,km/mol]": [[415, 251], [567, 49], [1186, 570], [3047, 42], [3140, 39]], "atoms_Å": "Zr 0.000 0.000 0.000; Cl 2.170 0.751 0.470; Cl -1.317 1.748 -0.838; Cl 0.041 -1.798 -1.504; C -2.730 -0.219 2.932; C -1.429 -0.966 2.773; O -0.773 -0.585 1.589; H -3.223 -0.524 3.857; H -2.557 0.857 2.973; H -3.402 -0.430 2.099; H -1.598 -2.046 2.731; H -0.755 -0.764 3.610"}}, {"species": "ZrCl2(OEt)", "name": "dichloro(ethoxo)zirconium", "formula": "C2H5Cl2OZr", "spin": "doublet", "⟨S²⟩_in_ωB97M-V": 0.751, "starts_relaxed": {"by the learned potential": 32, "by DFT, until clearly higher": 2}, "in_PBE0-D3(BJ)": {"bonds_to_the_centre": [{"ligand": "Cl", "count": 2, "distances_Å": {"Zr–Cl": 2.356}, "bond_order": 0.94, "relaxed_force_constant_N_per_m": 214, "ligand's_intrinsic_charge_e": -0.42}, {"ligand": "OEt", "count": 1, "distances_Å": {"Zr–O": 1.876}, "bond_order": 1.16, "relaxed_force_constant_N_per_m": 437, "ligand's_intrinsic_charge_e": -0.27}], "angles_degrees": {"Cl–Zr–Cl": [124], "Cl–Zr–O": [118]}, "centre's_charge_e": {"intrinsic": 1.11, "Bader": 1.96}, "centre's_intrinsic_spin_population": 1.05, "dipole_moment_D": 3.61, "highest_filled_level_eV": -5.54, "orbital_gap_eV": 3.57, "zero_point_energy_kJ_per_mol": 189.6, "entropy_at_298_K_J_per_mol_K": 430, "strongest_harmonic_infrared_bands_[cm⁻¹,km/mol]": [[412, 131], [557, 56], [1187, 522], [3041, 47], [3137, 43]], "atoms_Å": "Zr 0.000 0.000 0.000; Cl -2.203 -0.836 0.020; Cl 0.556 2.288 -0.118; C 1.806 -3.566 0.551; C 2.397 -2.231 0.168; O 1.405 -1.240 0.087; H 1.070 -3.889 -0.187; H 2.592 -4.322 0.606; H 1.317 -3.508 1.525; H 2.897 -2.291 -0.803; H 3.140 -1.909 0.904"}}, {"species": "Cl", "name": "chlorine atom", "formula": "Cl", "smiles": "[Cl]", "spin": "doublet", "⟨S²⟩_in_ωB97M-V": 0.752}], "run_times": ["search over shapes, conformers and spins, with the learned potential OrbMol-v2, 2 runs (11 to 12 atoms): 48 to 50 s each on 4 vCPUs (AMD EPYC).", "PBE0-D3(BJ) relaxations and vibrations, in the DFT code (12 atoms): 325 s on 8 vCPUs (AMD EPYC).", "single points in four functionals, with PBE0's charges and bond orders, in the DFT code (12 atoms): 125 s on 8 vCPUs (AMD EPYC).", "PBE0-D3(BJ) relaxations and vibrations, in the DFT code, 2 runs (1 to 11 atoms): 5 to 1,609 s each on 4 vCPUs (AMD EPYC, Intel Xeon).", "single points in four functionals, with PBE0's charges and bond orders, in the DFT code, 2 runs (1 to 11 atoms): 7 to 337 s each on 4 vCPUs (AMD EPYC, Intel Xeon).", "PBE0 single points without and with spin–orbit coupling, in the DFT code, 3 runs (2 to 12 atoms): 3 to 134 s each on 4 vCPUs (AMD EPYC).", "CCSD(T) in a triple-zeta basis, and MP2 in a quadruple-zeta one, in the DFT code, 2 runs (11 to 12 atoms): 173 to 560 s each on 16 vCPUs (AMD EPYC).", "CCSD(T) in a triple-zeta basis, and MP2 in a quadruple-zeta one, in the DFT code (1 atoms): 4 s on 4 vCPUs (AMD EPYC).", "PBE0-D3(BJ) single points of the two unrelaxed fragments, in the DFT code (11 atoms): 23 s on 4 vCPUs (AMD EPYC)."]}